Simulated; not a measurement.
{"series": "Si on Sb in AlSb", "what_changes": "the dopant's concentration, and with it the shape of its ordered array", "about": "These values are gathered from the members' own records, and the series may have further members that aren't given here. A pair of members is compared in the methods that have both. The methods disagree on it if two put it in opposite orders, each by more than any stated margin, and it's otherwise too close to tell if one is within that margin. Signs are counted likewise. A percentage is null where the mean size is within the margin. Agreement between methods doesn't show that they're right.", "quantities": [{"quantity": "free electrons for each dopant, with holes negative", "methods_and_checks": ["Plane-wave PAW calculations in VASP 6.6.1 (our patched build) of ordered supercells with the undoped lattice, on r²SCAN's structures (with rVV10 in a layered host), with no spin–orbit coupling. Our own script unfolds their bands onto the host's."], "members": [{"member": "1.56% of the Sb sites (2.7×10²⁰ cm⁻³)", "r²SCAN": -1.0, "TASK": -1.0, "LAK": -1.0}, {"member": "3.12% of the Sb sites (5.4×10²⁰ cm⁻³)", "HSE06": -1.0, "r²SCAN": -1.0, "TASK": -1.0, "LAK": -1.0}, {"member": "6.25% of the Sb sites (1.1×10²¹ cm⁻³)", "HSE06": -1.0, "r²SCAN": -1.0, "TASK": -1.0, "LAK": -1.0}], "agreement": {"margin": 0.15, "all methods": {"on_each_member's_sign": {"agree": 3, "disagree": 0}, "on_each_pair's_order": {"agree": 0, "disagree": 0, "too_close_to_tell": 3}}, "TASK against r²SCAN": {"on_each_member's_sign": {"agree": 3, "disagree": 0}, "on_each_pair's_order": {"agree": 0, "disagree": 0, "too_close_to_tell": 3}, "mean_difference": 0.0, "mean_absolute_difference_as_percent_of_the_mean_size": 0.0, "mean_absolute_difference_in_changes_between_members_as_percent_of_their_mean_size": null}, "LAK against r²SCAN": {"on_each_member's_sign": {"agree": 3, "disagree": 0}, "on_each_pair's_order": {"agree": 0, "disagree": 0, "too_close_to_tell": 3}, "mean_difference": 0.0, "mean_absolute_difference_as_percent_of_the_mean_size": 0.0, "mean_absolute_difference_in_changes_between_members_as_percent_of_their_mean_size": null}, "HSE06 against r²SCAN": {"on_each_member's_sign": {"agree": 2, "disagree": 0}, "on_each_pair's_order": {"agree": 0, "disagree": 0, "too_close_to_tell": 1}, "mean_difference": 0.0, "mean_absolute_difference_as_percent_of_the_mean_size": 0.0, "mean_absolute_difference_in_changes_between_members_as_percent_of_their_mean_size": null}}}, {"quantity": "the change in the gap between the host's band edges, at the undoped lattice, in eV", "methods_and_checks": ["Plane-wave PAW calculations in VASP 6.6.1 (our patched build) of ordered supercells with the undoped lattice, on r²SCAN's structures (with rVV10 in a layered host), with no spin–orbit coupling. Our own script unfolds their bands onto the host's. None of these functionals has the carriers' dynamical screening, which narrows a real doped crystal's gap, and only the hybrid has part of their exchange. The gap's narrowing by carriers missed our check: for Si in β-Ga₂O₃ and Zn in GaAs, HSE06 gave only about 12% of that inferred from measurements, and the meta-GGAs about 5%. For 11 isovalent dopants in tetrahedral hosts and In₂O₃, HSE06's change of gap, with the lattice free, always had the measured sign, and a median error of 0.02 eV, or 18% (15 to 34% in the meta-GGAs). It missed our check on the differences between one host's dopants. The array's shape matters. For 147 dopants in two shapes of cell, scaled to one concentration, r²SCAN's change of gap differed by a median of 0.012 eV (28% of it), and for one in ten by over 0.04 eV, or more than its own size. The edges are the host's own, at Γ and at 0.88 of the way from Γ to X, and each is the mean of any states that the dopant splits, at one k-point of the cell. Its own states, a split-off one or another valley may lie further into the gap."], "members": [{"member": "1.56% of the Sb sites (2.7×10²⁰ cm⁻³)", "r²SCAN": -0.019, "TASK": -0.026, "LAK": -0.017}, {"member": "3.12% of the Sb sites (5.4×10²⁰ cm⁻³)", "HSE06": -0.044, "r²SCAN": -0.026, "TASK": -0.038, "LAK": -0.024}, {"member": "6.25% of the Sb sites (1.1×10²¹ cm⁻³)", "HSE06": -0.069, "r²SCAN": -0.044, "TASK": -0.061, "LAK": -0.041}], "agreement": {"margin": 0.01, "all methods": {"on_each_member's_sign": {"agree": 3, "disagree": 0}, "on_each_pair's_order": {"agree": 2, "disagree": 0, "too_close_to_tell": 1}}, "TASK against r²SCAN": {"on_each_member's_sign": {"agree": 3, "disagree": 0}, "on_each_pair's_order": {"agree": 2, "disagree": 0, "too_close_to_tell": 1}, "mean_difference": -0.012, "mean_absolute_difference_as_percent_of_the_mean_size": 40.4, "mean_absolute_difference_in_changes_between_members_as_percent_of_their_mean_size": 40.0}, "LAK against r²SCAN": {"on_each_member's_sign": {"agree": 3, "disagree": 0}, "on_each_pair's_order": {"agree": 2, "disagree": 0, "too_close_to_tell": 1}, "mean_difference": 0.00233, "mean_absolute_difference_as_percent_of_the_mean_size": 7.9, "mean_absolute_difference_in_changes_between_members_as_percent_of_their_mean_size": 4.0}, "HSE06 against r²SCAN": {"on_each_member's_sign": {"agree": 2, "disagree": 0}, "on_each_pair's_order": {"agree": 1, "disagree": 0}, "mean_difference": -0.0215, "mean_absolute_difference_as_percent_of_the_mean_size": 61.4, "mean_absolute_difference_in_changes_between_members_as_percent_of_their_mean_size": 38.9}}}, {"quantity": "the change in the gap once the lattice is free, in eV", "methods_and_checks": ["Plane-wave PAW calculations in VASP 6.6.1 (our patched build) of ordered supercells with the undoped lattice, on r²SCAN's structures (with rVV10 in a layered host), with no spin–orbit coupling. Our own script unfolds their bands onto the host's. None of these functionals has the carriers' dynamical screening, which narrows a real doped crystal's gap, and only the hybrid has part of their exchange. The gap's narrowing by carriers missed our check: for Si in β-Ga₂O₃ and Zn in GaAs, HSE06 gave only about 12% of that inferred from measurements, and the meta-GGAs about 5%. For 11 isovalent dopants in tetrahedral hosts and In₂O₃, HSE06's change of gap, with the lattice free, always had the measured sign, and a median error of 0.02 eV, or 18% (15 to 34% in the meta-GGAs). It missed our check on the differences between one host's dopants. The array's shape matters. For 147 dopants in two shapes of cell, scaled to one concentration, r²SCAN's change of gap differed by a median of 0.012 eV (28% of it), and for one in ten by over 0.04 eV, or more than its own size. The edges are the host's own, at Γ and at 0.88 of the way from Γ to X, and each is the mean of any states that the dopant splits, at one k-point of the cell. Its own states, a split-off one or another valley may lie further into the gap. To that is added the undoped host's change of gap, in r²SCAN, under the strain that would free the doped cell."], "members": [{"member": "1.56% of the Sb sites (2.7×10²⁰ cm⁻³)", "r²SCAN": -0.024, "TASK": -0.031, "LAK": -0.023}, {"member": "3.12% of the Sb sites (5.4×10²⁰ cm⁻³)", "HSE06": -0.054, "r²SCAN": -0.037, "TASK": -0.048, "LAK": -0.034}, {"member": "6.25% of the Sb sites (1.1×10²¹ cm⁻³)", "HSE06": -0.09, "r²SCAN": -0.065, "TASK": -0.082, "LAK": -0.061}], "agreement": {"margin": 0.01, "all methods": {"on_each_member's_sign": {"agree": 3, "disagree": 0}, "on_each_pair's_order": {"agree": 3, "disagree": 0}}, "TASK against r²SCAN": {"on_each_member's_sign": {"agree": 3, "disagree": 0}, "on_each_pair's_order": {"agree": 3, "disagree": 0}, "mean_difference": -0.0117, "mean_absolute_difference_as_percent_of_the_mean_size": 27.8, "mean_absolute_difference_in_changes_between_members_as_percent_of_their_mean_size": 24.4}, "LAK against r²SCAN": {"on_each_member's_sign": {"agree": 3, "disagree": 0}, "on_each_pair's_order": {"agree": 3, "disagree": 0}, "mean_difference": 0.00267, "mean_absolute_difference_as_percent_of_the_mean_size": 6.3, "mean_absolute_difference_in_changes_between_members_as_percent_of_their_mean_size": 7.3}, "HSE06 against r²SCAN": {"on_each_member's_sign": {"agree": 2, "disagree": 0}, "on_each_pair's_order": {"agree": 1, "disagree": 0}, "mean_difference": -0.021, "mean_absolute_difference_as_percent_of_the_mean_size": 41.2, "mean_absolute_difference_in_changes_between_members_as_percent_of_their_mean_size": 28.6}}}, {"quantity": "the Fermi level's depth into the valence band, in eV", "methods_and_checks": ["Plane-wave PAW calculations in VASP 6.6.1 (our patched build) of ordered supercells with the undoped lattice, on r²SCAN's structures (with rVV10 in a layered host), with no spin–orbit coupling. Our own script unfolds their bands onto the host's. The rise of the absorption edge, or of the Fermi level over the valence edge, missed our check: for 10 donors in oxides and GaN, HSE06's was always above the measured one, by a median of 0.24 eV, or 82%, and the meta-GGAs' by 0.23 to 0.29 eV. It had the right order in 39 of the 41 pairs of one lab's samples that differ by over 0.05 eV. Between two shapes of cell, for 120 donors and acceptors in r²SCAN, the dopant's effect on the Fermi level differed by a median of 0.006 eV (2% of its depth), and for one in ten by over 0.04 eV (9%). Its effect on the mass differed by under 4% of the mass for nine in ten."], "members": [{"member": "1.56% of the Sb sites (2.7×10²⁰ cm⁻³)", "r²SCAN": 0.109, "TASK": 0.113, "LAK": 0.113}, {"member": "3.12% of the Sb sites (5.4×10²⁰ cm⁻³)", "HSE06": 0.177, "r²SCAN": 0.171, "TASK": 0.177, "LAK": 0.177}, {"member": "6.25% of the Sb sites (1.1×10²¹ cm⁻³)", "HSE06": 0.275, "r²SCAN": 0.265, "TASK": 0.276, "LAK": 0.274}], "agreement": {"margin": 0.03, "all methods": {"on_each_member's_sign": {"agree": 3, "disagree": 0}, "on_each_pair's_order": {"agree": 3, "disagree": 0}}, "TASK against r²SCAN": {"on_each_member's_sign": {"agree": 3, "disagree": 0}, "on_each_pair's_order": {"agree": 3, "disagree": 0}, "mean_difference": 0.007, "mean_absolute_difference_as_percent_of_the_mean_size": 3.9, "mean_absolute_difference_in_changes_between_members_as_percent_of_their_mean_size": 4.5}, "LAK against r²SCAN": {"on_each_member's_sign": {"agree": 3, "disagree": 0}, "on_each_pair's_order": {"agree": 3, "disagree": 0}, "mean_difference": 0.00633, "mean_absolute_difference_as_percent_of_the_mean_size": 3.5, "mean_absolute_difference_in_changes_between_members_as_percent_of_their_mean_size": 3.2}, "HSE06 against r²SCAN": {"on_each_member's_sign": {"agree": 2, "disagree": 0}, "on_each_pair's_order": {"agree": 1, "disagree": 0}, "mean_difference": 0.008, "mean_absolute_difference_as_percent_of_the_mean_size": 3.7, "mean_absolute_difference_in_changes_between_members_as_percent_of_their_mean_size": 4.3}}}, {"quantity": "the holes' optical mass, in free electron masses", "methods_and_checks": ["Plane-wave PAW calculations in VASP 6.6.1 (our patched build) of ordered supercells with the undoped lattice, on r²SCAN's structures (with rVV10 in a layered host), with no spin–orbit coupling. Our own script unfolds their bands onto the host's. The masses missed our check against measured plasma energies: for 10 pairs of host and dopant, HSE06's median error was 32%, and the meta-GGAs' 19 to 34%. In HSE06, Mo in In₂O₃ got no mass, and counts as a miss. P in Ge was within 1%, Sn in In₂O₃ about 10% too light, C in GaAs 45% too heavy, and Nb in SrTiO₃ 65% too light. Two labs' masses for Al in ZnO themselves differ by a factor of 1.8. Between two shapes of cell, for 120 donors and acceptors in r²SCAN, the dopant's effect on the Fermi level differed by a median of 0.006 eV (2% of its depth), and for one in ten by over 0.04 eV (9%). Its effect on the mass differed by under 4% of the mass for nine in ten."], "members": [{"member": "1.56% of the Sb sites (2.7×10²⁰ cm⁻³)", "r²SCAN": 0.395, "TASK": 0.39, "LAK": 0.4}, {"member": "3.12% of the Sb sites (5.4×10²⁰ cm⁻³)", "HSE06": 0.405, "r²SCAN": 0.412, "TASK": 0.404, "LAK": 0.416}, {"member": "6.25% of the Sb sites (1.1×10²¹ cm⁻³)", "HSE06": 0.431, "r²SCAN": 0.44, "TASK": 0.432, "LAK": 0.444}], "agreement": {"margin": 0.03, "all methods": {"on_each_member's_sign": {"agree": 3, "disagree": 0}, "on_each_pair's_order": {"agree": 1, "disagree": 0, "too_close_to_tell": 2}}, "TASK against r²SCAN": {"on_each_member's_sign": {"agree": 3, "disagree": 0}, "on_each_pair's_order": {"agree": 1, "disagree": 0, "too_close_to_tell": 2}, "mean_difference": -0.007, "mean_absolute_difference_as_percent_of_the_mean_size": 1.7, "mean_absolute_difference_in_changes_between_members_as_percent_of_their_mean_size": null}, "LAK against r²SCAN": {"on_each_member's_sign": {"agree": 3, "disagree": 0}, "on_each_pair's_order": {"agree": 1, "disagree": 0, "too_close_to_tell": 2}, "mean_difference": 0.00433, "mean_absolute_difference_as_percent_of_the_mean_size": 1.0, "mean_absolute_difference_in_changes_between_members_as_percent_of_their_mean_size": null}, "HSE06 against r²SCAN": {"on_each_member's_sign": {"agree": 2, "disagree": 0}, "on_each_pair's_order": {"agree": 0, "disagree": 0, "too_close_to_tell": 1}, "mean_difference": -0.008, "mean_absolute_difference_as_percent_of_the_mean_size": 1.9, "mean_absolute_difference_in_changes_between_members_as_percent_of_their_mean_size": null}}}, {"quantity": "the holes' optical mass over that of the undoped host's rigid bands with as many, less one, in %", "methods_and_checks": ["Plane-wave PAW calculations in VASP 6.6.1 (our patched build) of ordered supercells with the undoped lattice, on r²SCAN's structures (with rVV10 in a layered host), with no spin–orbit coupling. Our own script unfolds their bands onto the host's. Between two shapes of cell, for 120 donors and acceptors in r²SCAN, the dopant's effect on the Fermi level differed by a median of 0.006 eV (2% of its depth), and for one in ten by over 0.04 eV (9%). Its effect on the mass differed by under 4% of the mass for nine in ten."], "members": [{"member": "1.56% of the Sb sites (2.7×10²⁰ cm⁻³)", "r²SCAN": 1.0, "TASK": 1.0, "LAK": 1.0}, {"member": "3.12% of the Sb sites (5.4×10²⁰ cm⁻³)", "HSE06": 0.0, "r²SCAN": 1.0, "TASK": 1.0, "LAK": 1.0}, {"member": "6.25% of the Sb sites (1.1×10²¹ cm⁻³)", "HSE06": 0.0, "r²SCAN": 1.0, "TASK": 0.0, "LAK": 1.0}], "agreement": {"margin": 8.0, "all methods": {"on_each_member's_sign": {"agree": 0, "disagree": 0, "too_close_to_tell": 3}, "on_each_pair's_order": {"agree": 0, "disagree": 0, "too_close_to_tell": 3}}, "TASK against r²SCAN": {"on_each_member's_sign": {"agree": 0, "disagree": 0, "too_close_to_tell": 3}, "on_each_pair's_order": {"agree": 0, "disagree": 0, "too_close_to_tell": 3}, "mean_difference": -0.333, "mean_absolute_difference_as_percent_of_the_mean_size": null, "mean_absolute_difference_in_changes_between_members_as_percent_of_their_mean_size": null}, "LAK against r²SCAN": {"on_each_member's_sign": {"agree": 0, "disagree": 0, "too_close_to_tell": 3}, "on_each_pair's_order": {"agree": 0, "disagree": 0, "too_close_to_tell": 3}, "mean_difference": 0.0, "mean_absolute_difference_as_percent_of_the_mean_size": null, "mean_absolute_difference_in_changes_between_members_as_percent_of_their_mean_size": null}, "HSE06 against r²SCAN": {"on_each_member's_sign": {"agree": 0, "disagree": 0, "too_close_to_tell": 2}, "on_each_pair's_order": {"agree": 0, "disagree": 0, "too_close_to_tell": 1}, "mean_difference": -1.0, "mean_absolute_difference_as_percent_of_the_mean_size": null, "mean_absolute_difference_in_changes_between_members_as_percent_of_their_mean_size": null}}}, {"quantity": "the lattice's mean linear strain over the dopants' density, in Å³", "methods_and_checks": ["r²SCAN in VASP 6.6.1 (our patched build): the stress of an ordered supercell, relaxed at the undoped lattice, over the host's stiffness. Against measured lattices, for 17 dopants in Si, Ge, diamond, GaAs, GaSb and two oxides, the median error in the strain over the dopants' density was 0.25 Å³, or 9%, with every sign right, which passed our check. In those oxides, Nb's in SrTiO₃ was 1% too large, and Sn's in In₂O₃ 37% too small. It has no layered host."], "members": [{"member": "1.56% of the Sb sites (2.7×10²⁰ cm⁻³)", "r²SCAN": -4.69}, {"member": "3.12% of the Sb sites (5.4×10²⁰ cm⁻³)", "r²SCAN": -4.68}, {"member": "6.25% of the Sb sites (1.1×10²¹ cm⁻³)", "r²SCAN": -4.66}]}]}